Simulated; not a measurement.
{"formula": "Ba2SnSbTe5", "space_group": "Cmc2_1", "property": "Bader charges", "method": {"name": "r²SCAN+rVV10, with Bader's analysis of the density", "program": "our DFT code", "known_error": "In our tests on over 100 crystals, our DFT code's and VASP's mean charges of an element differed by 0.01 e in the median, and by about 0.3 e at most, in perchlorates, where our DFT code's match a calculation with all the electrons."}, "notes": ["Sites are numbered by element in the order of the structure's list, and are given only where an element's atoms differ by 0.05 e or more.", "A Bader charge is not an oxidation state: in a salt it's usually smaller, and in an alloy it also counts how the atoms share the space.", "Our own script averages the atoms' charges, and gives any maximum of the density on a bond between two like atoms of a non-metal or metalloid to those atoms.", "Electrons between the atoms, as in an electride, count as an atom's unless the density has a maximum there.", "The values leave out spin–orbit coupling."], "structure": {"cell": {"a": 4.902, "b": 20.15, "c": 13.396}, "sites": [["Ba", "4a", 0, 0.1141, 0], ["Ba", "4a", 0, 0.1253, 0.3793], ["Sn", "4a", 0, 0.4361, 0.2382], ["Sb", "4a", 0, 0.2166, 0.6631], ["Te", "4a", 0, 0.0446, 0.6367], ["Te", "4a", 0, 0.2848, 0.0241], ["Te", "4a", 0, 0.3069, 0.3256], ["Te", "4a", 0, 0.357, 0.6877], ["Te", "4a", 0, 0.4977, 0.921]], "relaxed_in": "r²SCAN+rVV10", "starting_structure": "a calculated one from the Alexandria database"}, "values": {"mean_charges_e": {"Ba": 1.42, "Sn": 0.68, "Sb": 0.6, "Te": -0.83}, "charges_of_unlike_sites_e": {"Te1": -0.65, "Te2": -0.81, "Te3": -0.76, "Te4": -0.95, "Te5": -0.96}, "mean_basin_volumes_Å3": {"Ba": 29.0, "Sn": 25.6, "Sb": 27.6, "Te": 43.9}}, "ground_state": {"method": "r²SCAN+rVV10", "program": "our DFT code", "energy_above_hull_meV_per_atom": 33, "magnetic_order": "none"}, "run_times": {"this_property": ["Our DFT code, r²SCAN+rVV10 single point with Bader charges (18 atoms, 144 k-points): 34 s on 16 vCPUs (AMD EPYC)."]}}